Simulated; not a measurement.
{"formula": "K2Se5", "space_group": "P2_12_12_1", "property": "band gap under pressure", "method": {"name": "r²SCAN+rVV10, from cells of slightly less and more volume with the shape and atoms relaxed, at 0 K", "program": "dft", "known_error": "In our tests of r²SCAN on nine mostly stiff crystals without moments, the gap's dE/d ln V was on average 1.0 eV from the measured one and its dE/dP 7 meV per GPa, though a soft crystal's error per GPa can be many times that."}, "caution": "Some of these results are doubtful; see the notes after them.", "structure": {"cell": {"a": 6.629, "b": 6.959, "c": 17.602}, "sites": [["K", "4a", 0.0936, 0.2427, 0.16], ["K", "4a", 0.1161, 0.414, 0.5071], ["Se", "4a", 0.0341, 0.6218, 0.7929], ["Se", "4a", 0.0815, 0.7452, 0.1651], ["Se", "4a", 0.0818, 0.3541, 0.875], ["Se", "4a", 0.098, 0.923, 0.5136], ["Se", "4a", 0.2442, 0.8631, 0.8479]], "relaxed_in": "r²SCAN+rVV10", "starting_structure": "a calculated one from the Materials Project"}, "values": {"gap_slope_with_pressure_meV_per_GPa": -22.9, "gap_slope_with_log_volume_eV": 0.4, "least_direct_gap_slope_with_log_volume_eV": 0.63, "hydrostatic_bulk_modulus_GPa": 17.6}, "ground_state": {"method": "r²SCAN+rVV10", "program": "dft", "energy_above_hull_meV_per_atom": 8, "band_gap_eV": 1.04, "magnetic_order": "none"}, "notes_on_the_results": {"notes": ["With 2% less and more volume (steps of 0.02 in ln V), and the shape and atoms relaxed, the pressure changes by +0.38 and −0.33 GPa, which is a bulk modulus of 17.6 GPa. Each 1% of volume changes a by 0.37%, b by 0.22% and c by 0.40%.", "The r²SCAN+rVV10 gap changes by −7 meV when squeezed and by +9 meV when stretched, so dE/d ln V is 0.40 eV and dE/dP is −22.9 meV per GPa.", "The least direct gap changes by −12 meV when squeezed and by +13 meV when stretched, so its dE/d ln V is 0.63 eV and its dE/dP is −35.9 meV per GPa.", "A slope of under 1 eV in the volume is within the method's error, so even its sign is unsure.", "The remaining notes are on the crystal's structure and ground state.", "The crystal lies 8 meV per atom above another structure of this formula, one from Alexandria in space group C2/m.", "At its size, the gap in r²SCAN+rVV10 is typically 20 to 40% too narrow, by our tests, and can be under half the real one."]}, "run_times": {"this_property": ["r²SCAN+rVV10 relaxation in a fixed cell, 6 runs (28 atoms, 60 k-points): from 2.1 min (4 steps) to 3.5 min (6 steps) on 16 vCPUs (Intel Xeon), summing to 16 min.", "r²SCAN+rVV10 single point with band energies, 3 runs (28 atoms, 12 k-points): from 49 s to 65 s (both of those: bands at 36 k-points) on 16 vCPUs (Intel Xeon), summing to 2.9 min.", "Together these used 5.0 vCPU-hours."]}}